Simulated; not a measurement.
{"material": "amorphous Si₀.₈Sc₀.₂O₁.₆₃N₀.₁₈ on monolayer WS₂", "family": "amorphous insulators on monolayer channels", "design": {"channel": "WS2", "host": "Si", "guest": "Sc", "share": 0.2, "nitrogen": 0.1}, "what": "one periodic stack of amorphous Si₀.₈Sc₀.₂O₁.₆₃N₀.₁₈ and monolayer WS₂, with two interfaces", "formula": "Sc9W12H8N9O76S24Si36", "method": "A stack is periodic, with one perfect trigonal prismatic sheet of 12 formula units between the two faces of a film of the insulator. The film was melted and quenched alone by the learned potential PET-MAD, with every mass set to 25 u, and four hydrogens on each face, which extra anions balance (two H₂O in an oxide). Restraints kept it within 21 Å, the anions apart, and each hydrogen on an anion near its face. That potential, with D3's dispersion, laid the sheet on the film and set the stack's height. Then r²SCAN+rVV10 relaxed its atoms for up to about eight steps at Γ, and r²SCAN at one other k-point lined up the sheet and the film's middle by the potentials at their atoms. The insulator's edges are medians over 6 cells of the glass alone, which PET-MAD quenched and r²SCAN relaxed. They are from PBE0 with 1/ε∞ of exact exchange, in one snapshot of PET-MAD's zero-point and 300 K vibrations. The sheet is cut from the 2H crystal, as r²SCAN+rVV10 relaxes that. Its edges are the free sheet's in HSE06, each moved as spin–orbit coupling moves r²SCAN's. The code is our DFT code, but for the crystal, the spin–orbit shifts and the glass's ε∞, which are VASP's.", "check_against_measurements": {"summary": "This method failed its check, against 20 barriers for holes by photoemission on MoS₂ and WS₂ of one or more layers. A change of insulator was 1.31 eV off (root mean square), where 0.5 was allowed and predicting no change gives 1.28. The values were 1.0 eV off, and the worst, one each of TiO₂ and ZnO, 2.5 eV. Three changes of channel on silica were 0.95 eV off, against 0.57. Six conduction edges by internal photoemission were from 0.4 eV too low to 1.4 eV too high. These figures are from before hydrogen was tethered to the anions in the melt. The channel's gap, which the barrier for electrons subtracts, is unchecked, as are the density, the permittivity and the bonds.", "properties": {}}, "caveats": ["The barriers rest on the dipoles of the film's faces, which the potential and the assumed amount of hydrogen set, and the standard errors leave that out. The potential feels no long-range field, and nothing keeps a film unpolarised. So a stack's barriers are for the film's middle, between faces whose own can differ by 2 eV. An insulator that is grown on a sheet may meet it quite differently, and its screening of the sheet's gap isn't included.", "A stack has a gap if r²SCAN gives it over 0.3 eV at its one k-point. The others are averaged in, and the mean is unsound if they are the majority.", "By our own rule, a cell is partly crystallised if its cations' strongest Bragg peak is over half a perfect crystal's. Glassy ones have 0.15 to 0.4 of it, and some lie between.", "The hybrid's gaps of these glasses can miss those of real films by about 2 eV either way. Silica's is 9.9 eV against a measured 8.9 (Afanas'ev and Stesmans, 2000).", "The quick quench leaves defects in some films, such as molecules of water, or silicon with under four anions."], "against_photoemission": "This very pair wasn't compared. In the check's SiO₂ on monolayer WS₂, the barrier for holes is 0.97 eV above one group's measured value. In the check's SiO₂ on multilayer WS₂, the insulator's conduction edge over the channel's valence edge is 0.59 eV above one group's measured value, and the barrier for holes is 0.85 eV above one group's measured value. Nitrogen moves the valence edge, and this design may miss by another amount.", "this_stack": {"electron_barrier_ev": 1.96, "hole_barrier_ev": 3.372, "r2scan_gap_at_one_k_point_ev": 2.481}, "mean_of_all_stacks": {"electron_barrier_ev": 2.322, "hole_barrier_ev": 3.002, "percent_with_a_gap": 93.75}, "partly_crystallised": false, "strongest_bragg_peak_of_the_cations": 0.207, "closest_pair_across_without_hydrogen": {"atoms": "S–O", "angstrom": 2.86}, "hydrogens_on_no_anion": 0, "oxygens_with_two_or_more_hydrogens": 0, "silicons_with_under_four_anions": 0, "quench_ps": 13.8, "structure_from_learned_potential": {"lattice_angstrom": [[10.97, 0.0, 0.0], [-5.485, 9.5, 0.0], [0.0, 0.0, 28.167]], "sites_fractional": [["W", 0.1673, 0.6704, 0.0497], ["S", 0.834, 0.3369, 0.9934], ["S", 0.8319, 0.3347, 0.1033], ["W", 0.3344, 0.0033, 0.0496], ["S", 0.0008, 0.6705, 0.994], ["S", 0.0001, 0.6701, 0.1045], ["W", 0.1672, 0.1699, 0.0501], ["S", 0.8343, 0.8375, 0.9954], ["S", 0.8353, 0.8377, 0.1055], ["W", 0.3333, 0.5031, 0.0503], ["S", 0.0009, 0.1695, 0.9943], ["S", 0.0009, 0.1718, 0.1052], ["W", 0.5002, 0.8371, 0.0505], ["S", 0.1683, 0.5039, 0.9943], ["S", 0.1657, 0.5032, 0.105], ["W", 0.5004, 0.3365, 0.05], ["S", 0.1674, 0.0041, 0.9943], ["S", 0.1679, 0.0033, 0.1052], ["W", 0.6674, 0.6697, 0.0505], ["S", 0.3333, 0.3369, 0.9947], ["S", 0.3333, 0.3367, 0.1057], ["W", 0.8345, 0.0044, 0.0502], ["S", 0.5007, 0.6697, 0.9957], ["S", 0.5003, 0.6701, 0.1058], ["W", 0.6657, 0.169, 0.0488], ["S", 0.3345, 0.8363, 0.9943], ["S", 0.3327, 0.8366, 0.1057], ["W", 0.8335, 0.5033, 0.0492], ["S", 0.4996, 0.1706, 0.9938], ["S", 0.5009, 0.1698, 0.105], ["W", 0.0017, 0.8373, 0.0498], ["S", 0.6665, 0.5037, 0.9946], ["S", 0.6686, 0.5033, 0.1054], ["W", 0.0005, 0.3365, 0.0492], ["S", 0.6677, 0.0021, 0.9944], ["S", 0.6677, 0.0051, 0.1052], ["O", 0.1877, 0.065, 0.4733], ["O", 0.4657, 0.297, 0.5465], ["O", 0.9686, 0.5429, 0.2793], ["Si", 0.1446, 0.7546, 0.6593], ["O", 0.8439, 0.1374, 0.8722], ["Sc", 0.0088, 0.2569, 0.3596], ["Si", 0.0579, 0.5638, 0.2302], ["O", 0.8026, 0.9679, 0.7994], ["Si", 0.2214, 0.441, 0.5538], ["Si", 0.0627, 0.9458, 0.7047], ["Si", 0.4147, 0.5872, 0.4635], ["O", 0.1441, 0.731, 0.2189], ["N", 0.5384, 0.8081, 0.8888], ["O", 0.0886, 0.6947, 0.7764], ["N", 0.1629, 0.7507, 0.3374], ["O", 0.9034, 0.8264, 0.6901], ["O", 0.2647, 0.7813, 0.5511], ["O", 0.3134, 0.7877, 0.8403], ["Si", 0.1698, 0.8519, 0.5668], ["Si", 0.326, 0.3326, 0.398], ["O", 0.659, 0.744, 0.6448], ["Si", 0.034, 0.5719, 0.3327], ["O", 0.5435, 0.546, 0.5841], ["O", 0.2108, 0.5461, 0.5915], ["Si", 0.6778, 0.7322, 0.4164], ["O", 0.9442, 0.4823, 0.188], ["Si", 0.4759, 0.8966, 0.8572], ["O", 0.0871, 0.0816, 0.6743], ["O", 0.1806, 0.9732, 0.2954], ["O", 0.161, 0.2731, 0.3997], ["O", 0.3626, 0.2071, 0.4045], ["O", 0.3328, 0.5325, 0.5139], ["O", 0.0956, 0.24, 0.3011], ["O", 0.6802, 0.7717, 0.7359], ["O", 0.3331, 0.9373, 0.7661], ["O", 0.8363, 0.4568, 0.7415], ["O", 0.5174, 0.0418, 0.8834], ["O", 0.0051, 0.0097, 0.8535], ["O", 0.598, 0.6906, 0.8192], ["O", 0.3412, 0.66, 0.4357], ["O", 0.6839, 0.5422, 0.3335], ["Si", 0.3167, 0.7141, 0.5926], ["Sc", 0.7774, 0.6773, 0.4968], ["O", 0.987, 0.2064, 0.6184], ["O", 0.7368, 0.2251, 0.6854], ["Si", 0.9825, 0.1773, 0.5622], ["O", 0.2805, 0.0085, 0.5839], ["Si", 0.8256, 0.6304, 0.3675], ["O", 0.4771, 0.7504, 0.5864], ["O", 0.7445, 0.3669, 0.8619], ["N", 0.5336, 0.6545, 0.2862], ["O", 0.0827, 0.4578, 0.3429], ["Si", 0.9993, 0.2935, 0.7633], ["O", 0.1473, 0.9544, 0.39], ["O", 0.8671, 0.7742, 0.8031], ["Si", 0.5241, 0.0537, 0.4668], ["Sc", 0.7145, 0.9165, 0.4919], ["N", 0.8031, 0.0103, 0.6783], ["Si", 0.7605, 0.836, 0.6866], ["Si", 0.6177, 0.3222, 0.5232], ["O", 0.077, 0.9836, 0.7608], ["O", 0.1688, 0.8913, 0.6895], ["O", 0.6428, 0.029, 0.4388], ["O", 0.7529, 0.9027, 0.4073], ["Si", 0.4787, 0.775, 0.3052], ["O", 0.3202, 0.3399, 0.2468], ["N", 0.5951, 0.7064, 0.4706], ["Si", 0.4346, 0.381, 0.5896], ["Si", 0.7351, 0.7997, 0.79], ["O", 0.4499, 0.3043, 0.636], ["O", 0.578, 0.2196, 0.4766], ["Si", 0.0113, 0.5574, 0.7429], ["Si", 0.5457, 0.5588, 0.333], ["O", 0.8295, 0.2342, 0.7736], ["O", 0.719, 0.4848, 0.5125], ["Si", 0.7433, 0.2856, 0.739], ["O", 0.5593, 0.6586, 0.3767], ["O", 0.0215, 0.2584, 0.7098], ["O", 0.0674, 0.7533, 0.6102], ["O", 0.0539, 0.611, 0.689], ["Si", 0.9194, 0.0873, 0.8356], ["O", 0.3951, 0.4123, 0.3445], ["Si", 0.9779, 0.1394, 0.6699], ["Sc", 0.1645, 0.1391, 0.2627], ["O", 0.1414, 0.8851, 0.8354], ["Sc", 0.6974, 0.1814, 0.8511], ["Si", 0.273, 0.0493, 0.4275], ["O", 0.4057, 0.4482, 0.4392], ["O", 0.0648, 0.0575, 0.2065], ["N", 0.6607, 0.2463, 0.5676], ["O", 0.8056, 0.1337, 0.3628], ["O", 0.545, 0.9734, 0.7088], ["O", 0.5843, 0.1894, 0.7617], ["O", 0.5605, 0.9666, 0.8049], ["O", 0.0475, 0.0798, 0.5486], ["Si", 0.0507, 0.9812, 0.5059], ["O", 0.6132, 0.0342, 0.6175], ["Si", 0.6767, 0.0577, 0.6721], ["O", 0.4452, 0.85, 0.2615], ["Si", 0.1006, 0.8669, 0.3411], ["O", 0.2761, 0.3503, 0.583], ["O", 0.7105, 0.691, 0.9029], ["Si", 0.2204, 0.8223, 0.8042], ["Sc", 0.4635, 0.1535, 0.606], ["Sc", 0.3387, 0.7818, 0.3875], ["O", 0.9079, 0.5424, 0.3698], ["O", 0.0746, 0.4624, 0.7635], ["O", 0.0399, 0.22, 0.8041], ["O", 0.5633, 0.9964, 0.5201], ["Si", 0.6688, 0.1017, 0.563], ["O", 0.7225, 0.7977, 0.5523], ["O", 0.0648, 0.3267, 0.5351], ["Si", 0.5708, 0.675, 0.8763], ["N", 0.7861, 0.6668, 0.4215], ["O", 0.3327, 0.6501, 0.3285], ["O", 0.2961, 0.7717, 0.6441], ["O", 0.0555, 0.8434, 0.5275], ["O", 0.9293, 0.7788, 0.3381], ["Sc", 0.2446, 0.4557, 0.291], ["Si", 0.6814, 0.9926, 0.3838], ["O", 0.1649, 0.5052, 0.2388], ["N", 0.3707, 0.9706, 0.438], ["N", 0.5372, 0.8915, 0.3522], ["Si", 0.022, 0.9121, 0.8133], ["Si", 0.5013, 0.0131, 0.7594], ["O", 0.8132, 0.0981, 0.5466], ["Sc", 0.2652, 0.8444, 0.2686], ["Si", 0.6021, 0.712, 0.5909], ["O", 0.8962, 0.9116, 0.4825], ["O", 0.4425, 0.5202, 0.8899], ["H", 0.5895, 0.6683, 0.2562], ["H", 0.3449, 0.3698, 0.2144], ["H", 0.89, 0.3818, 0.1908], ["H", 0.014, 0.9757, 0.1872], ["H", 0.5679, 0.8509, 0.9216], ["H", 0.4671, 0.4549, 0.9035], ["H", 0.7953, 0.7813, 0.9029], ["H", 0.7624, 0.4606, 0.8671]]}, "structure_after_r2scan": {"lattice_angstrom": [[10.97, 0.0, 0.0], [-5.485, 9.5, 0.0], [0.0, 0.0, 28.167]], "sites_fractional": [["W", 0.1665, 0.6598, 0.0485], ["S", 0.8331, 0.3266, 0.9923], ["S", 0.8314, 0.324, 0.1031], ["W", 0.3333, 0.9931, 0.0483], ["S", 0.9999, 0.6599, 0.9926], ["S", 0.0002, 0.6607, 0.1039], ["W", 0.1664, 0.1596, 0.0487], ["S", 0.8334, 0.8269, 0.9936], ["S", 0.8348, 0.8277, 0.1045], ["W", 0.3327, 0.493, 0.0491], ["S", 0.0004, 0.1597, 0.9926], ["S", 0.0002, 0.1609, 0.1043], ["W", 0.4998, 0.8263, 0.0489], ["S", 0.1674, 0.4934, 0.9927], ["S", 0.1654, 0.4929, 0.1044], ["W", 0.5001, 0.3266, 0.0492], ["S", 0.167, 0.9937, 0.9926], ["S", 0.1673, 0.993, 0.1042], ["W", 0.6668, 0.6595, 0.0493], ["S", 0.3337, 0.327, 0.9934], ["S", 0.3326, 0.326, 0.1048], ["W", 0.8339, 0.9942, 0.0487], ["S", 0.5, 0.6588, 0.994], ["S", 0.4996, 0.6598, 0.105], ["W", 0.6655, 0.1592, 0.0479], ["S", 0.3336, 0.8264, 0.9927], ["S", 0.3329, 0.8264, 0.1043], ["W", 0.8334, 0.4932, 0.0486], ["S", 0.4991, 0.1609, 0.9927], ["S", 0.4999, 0.1589, 0.1043], ["W", 0.001, 0.827, 0.0484], ["S", 0.666, 0.4928, 0.9935], ["S", 0.6676, 0.4929, 0.1049], ["W", 0.0, 0.3264, 0.0481], ["S", 0.6668, 0.9926, 0.9929], ["S", 0.6666, 0.9939, 0.1042], ["O", 0.1897, 0.0705, 0.4742], ["O", 0.4702, 0.3015, 0.5472], ["O", 0.9661, 0.5422, 0.2794], ["Si", 0.1469, 0.7584, 0.6591], ["O", 0.8446, 0.1408, 0.8723], ["Sc", 0.0106, 0.2623, 0.3605], ["Si", 0.0583, 0.5664, 0.2307], ["O", 0.8032, 0.9716, 0.7996], ["Si", 0.2245, 0.4427, 0.5541], ["Si", 0.0643, 0.9493, 0.7044], ["Si", 0.4183, 0.5896, 0.4639], ["O", 0.1414, 0.7337, 0.2197], ["N", 0.5373, 0.8085, 0.8882], ["O", 0.0902, 0.7009, 0.7758], ["N", 0.1643, 0.7539, 0.3362], ["O", 0.9061, 0.8302, 0.6886], ["O", 0.2638, 0.7806, 0.5504], ["O", 0.3147, 0.7913, 0.8395], ["Si", 0.1718, 0.854, 0.5663], ["Si", 0.3282, 0.3355, 0.3985], ["O", 0.6595, 0.752, 0.6449], ["Si", 0.035, 0.5753, 0.3322], ["O", 0.5466, 0.5489, 0.5858], ["O", 0.2116, 0.547, 0.5916], ["Si", 0.6799, 0.7364, 0.4164], ["O", 0.9464, 0.4818, 0.1885], ["Si", 0.4757, 0.8995, 0.8578], ["O", 0.0906, 0.0871, 0.6747], ["O", 0.183, 0.9804, 0.2973], ["O", 0.1637, 0.2797, 0.4008], ["O", 0.3622, 0.2079, 0.4044], ["O", 0.3368, 0.5343, 0.5145], ["O", 0.0978, 0.2451, 0.3026], ["O", 0.6844, 0.7759, 0.7358], ["O", 0.3353, 0.9433, 0.7661], ["O", 0.8383, 0.4616, 0.7412], ["O", 0.5168, 0.0433, 0.8848], ["O", 0.0075, 0.015, 0.8531], ["O", 0.5953, 0.6941, 0.8177], ["O", 0.3432, 0.6619, 0.4366], ["O", 0.6862, 0.5459, 0.3341], ["Si", 0.3171, 0.7153, 0.5921], ["Sc", 0.7797, 0.6808, 0.4971], ["O", 0.9902, 0.2123, 0.619], ["O", 0.7396, 0.2296, 0.6855], ["Si", 0.9856, 0.1799, 0.5631], ["O", 0.2842, 0.0105, 0.583], ["Si", 0.8279, 0.6347, 0.3679], ["O", 0.4776, 0.7522, 0.5855], ["O", 0.7398, 0.3709, 0.8557], ["N", 0.5333, 0.6568, 0.2867], ["O", 0.0852, 0.4626, 0.3434], ["Si", 0.0005, 0.2986, 0.7637], ["O", 0.1477, 0.9522, 0.3919], ["O", 0.8665, 0.7769, 0.8043], ["Si", 0.5259, 0.0572, 0.468], ["Sc", 0.715, 0.9204, 0.492], ["N", 0.8074, 0.0161, 0.6792], ["Si", 0.7638, 0.8411, 0.6866], ["Si", 0.6221, 0.3264, 0.524], ["O", 0.0756, 0.9844, 0.7606], ["O", 0.1713, 0.8956, 0.689], ["O", 0.6432, 0.0313, 0.4398], ["O", 0.7541, 0.907, 0.4082], ["Si", 0.4788, 0.7774, 0.3065], ["O", 0.3232, 0.3458, 0.2483], ["N", 0.5975, 0.7092, 0.4707], ["Si", 0.4377, 0.3837, 0.5905], ["Si", 0.7357, 0.8033, 0.7903], ["O", 0.4525, 0.3055, 0.6364], ["O", 0.5827, 0.2237, 0.4775], ["Si", 0.0127, 0.5622, 0.743], ["Si", 0.5475, 0.5618, 0.3332], ["O", 0.83, 0.2375, 0.7733], ["O", 0.7239, 0.4894, 0.5138], ["Si", 0.7447, 0.2908, 0.7392], ["O", 0.562, 0.6625, 0.3768], ["O", 0.0253, 0.2654, 0.7102], ["O", 0.0697, 0.757, 0.6099], ["O", 0.0571, 0.6154, 0.6891], ["Si", 0.9205, 0.0912, 0.8358], ["O", 0.3977, 0.415, 0.3455], ["Si", 0.9818, 0.1456, 0.6707], ["Sc", 0.1678, 0.1463, 0.264], ["O", 0.1429, 0.8896, 0.8353], ["Sc", 0.6963, 0.1834, 0.8532], ["Si", 0.2739, 0.0515, 0.4285], ["O", 0.4102, 0.4505, 0.4398], ["O", 0.07, 0.0584, 0.2085], ["N", 0.6636, 0.2491, 0.5683], ["O", 0.8069, 0.1383, 0.3641], ["O", 0.5476, 0.9776, 0.7094], ["O", 0.5843, 0.1948, 0.7605], ["O", 0.5624, 0.9747, 0.8058], ["O", 0.0491, 0.0804, 0.5505], ["Si", 0.0523, 0.9849, 0.5065], ["O", 0.6171, 0.0372, 0.6183], ["Si", 0.6801, 0.0623, 0.673], ["O", 0.4414, 0.8492, 0.263], ["Si", 0.1027, 0.8702, 0.3418], ["O", 0.2793, 0.353, 0.5838], ["O", 0.6778, 0.6577, 0.9025], ["Si", 0.2219, 0.8274, 0.8039], ["Sc", 0.4666, 0.1557, 0.6064], ["Sc", 0.3387, 0.7836, 0.3883], ["O", 0.911, 0.5475, 0.3702], ["O", 0.075, 0.4674, 0.7644], ["O", 0.0406, 0.2245, 0.8043], ["O", 0.5663, 0.9993, 0.5211], ["Si", 0.6724, 0.105, 0.5637], ["O", 0.723, 0.7993, 0.5521], ["O", 0.0684, 0.3276, 0.5349], ["Si", 0.5536, 0.6665, 0.8737], ["N", 0.7885, 0.6715, 0.422], ["O", 0.3359, 0.6528, 0.3314], ["O", 0.2981, 0.775, 0.6435], ["O", 0.0573, 0.8463, 0.5271], ["O", 0.9312, 0.7835, 0.3388], ["Sc", 0.2477, 0.4618, 0.2923], ["Si", 0.682, 0.9966, 0.3846], ["O", 0.1689, 0.5132, 0.2406], ["N", 0.3715, 0.9737, 0.44], ["N", 0.5375, 0.8953, 0.3533], ["Si", 0.022, 0.9151, 0.8136], ["Si", 0.5035, 0.0191, 0.7597], ["O", 0.8164, 0.101, 0.5474], ["Sc", 0.2665, 0.8536, 0.2671], ["Si", 0.6033, 0.7151, 0.5911], ["O", 0.898, 0.9176, 0.4832], ["O", 0.4105, 0.5171, 0.8802], ["H", 0.5872, 0.6704, 0.2562], ["H", 0.348, 0.3763, 0.2159], ["H", 0.8828, 0.3836, 0.1943], ["H", 0.0007, 0.9813, 0.1902], ["H", 0.5696, 0.8503, 0.921], ["H", 0.4154, 0.4397, 0.894], ["H", 0.763, 0.7428, 0.9108], ["H", 0.7419, 0.4558, 0.8653]]}, "definitions": "The barrier for holes is the channel's valence edge less the insulator's, and that for electrons is the insulator's conduction edge less the channel's. By our own rule, the glass's valence edge passes over one filled level for every 20 anions, which in oxides usually puts it 0.2 to 0.7 eV under the highest, and with nitrogen can put it further. Its conduction edge passes over up to as many empty levels that are spread over fewer than ten atoms.", "run_times": ["r²SCAN and HSE06 on the channel in our DFT code, 2 runs (3 to 12 atoms): 22 to 28 s each on 16 vCPUs (AMD EPYC, Intel Xeon).", "melt, quench and vibrations of the glass with PET-MAD, 6 runs (115 atoms): 2,435 to 3,350 s each on 4 vCPUs (AMD EPYC).", "r²SCAN relaxation of the glass in our DFT code, 6 runs (115 atoms): 192 to 335 s each on 16 vCPUs (AMD EPYC, Intel Xeon).", "levels of the glass in our DFT code, once with HSE06 and twice with dielectric-dependent PBE0, 6 runs (115 atoms): 290 to 438 s each on 16 vCPUs (AMD EPYC, Intel Xeon).", "melt and quench of the film with PET-MAD, 16 runs (138 atoms): 1,640 to 3,839 s each on 4 vCPUs (AMD EPYC).", "relaxation of the sheet on the film with PET-MAD and D3, 16 runs (174 atoms): 450 to 1,031 s each on 4 vCPUs (AMD EPYC).", "r²SCAN+rVV10 relaxation of the stack in our DFT code, 16 runs (174 atoms): 57 to 226 s each on 16 vCPUs (AMD EPYC, Intel Xeon)."]}